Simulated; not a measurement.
{"formula": "RbAg2CuTe2", "space_group": "C2/m", "property": "orbital make-up of the electronic states", "method": {"name": "r²SCAN+rVV10, with Löwdin's projections of the states", "program": "our DFT code", "known_error": "In our tests on 61 crystals, our DFT code and VASP agreed within 0.05 eV on a centre and 1 point on a share nine times in ten, but another choice of orbitals often changes a share by 10 to 60% of itself, and typically moves a centre by 0.1 eV, or by 0.3 for an early metal's d and 0.7 for a metal's p."}, "notes": ["Our DFT code projects the states on free atoms' orbitals, made orthogonal by Löwdin's method, and our own script averages over energy, so counts and shares are approximate.", "A shell's centre is the mean energy of the middle 80% of its filled states, over all its element's atoms, and its marks are the means around their 10% and 90% points. Its count includes its share of the bonds, so a formally empty shell has one too.", "Energies are from the valence-band top, and states are counted down to −12 eV, or −17 for Rb 4p, Te 5s and Te 5p. A shell may have gaps between its marks, so its centre is a mean and needn't be a level. Weight in a distant band can pull a mark far out, and the centre too.", "The shares of the highest filled and the lowest empty state are means over any states that are degenerate with them. Those within 0.3 eV can differ, since a flatter band nearby can outweigh that state.", "These states are calculated without spin–orbit coupling, which would split Rb 4p and Te 5p.", "The remaining notes are on the crystal's structure and ground state.", "r²SCAN+rVV10 puts Cu's and Ag's filled d levels too high, so such a compound's gap is typically 0.6 to 1.1 eV too narrow, and can close."], "caution": "Some of these results are doubtful; see the notes after them.", "values": {"filled_shells": {"Rb 4p": {"electrons_per_atom": 6.0, "centre_eV": -12.05, "lower_mark_eV": -12.4, "upper_mark_eV": -11.6}, "Ag 4d": {"electrons_per_atom": 9.9, "centre_eV": -4.68, "lower_mark_eV": -5.7, "upper_mark_eV": -3.1}, "Cu 3d": {"electrons_per_atom": 9.8, "centre_eV": -2.47, "lower_mark_eV": -3.6, "upper_mark_eV": -1.5}, "Te 5s": {"electrons_per_atom": 1.8, "centre_eV": -11.64, "lower_mark_eV": -12.4, "upper_mark_eV": -8.1}, "Te 5p": {"electrons_per_atom": 4.9, "centre_eV": -2.99, "lower_mark_eV": -5.5, "upper_mark_eV": -0.9}}, "shares_within_0.3_eV_of_the_valence_band_top_percent": {"Te 5p": 70, "Cu 3d": 19, "Ag 4d": 7, "the rest": 3}, "shares_within_0.3_eV_of_the_conduction_band_bottom_percent": {"Te 5s": 23, "Te 5p": 20, "Cu 3d": 4, "Ag 4d": 1, "the rest": 52}, "shares_of_the_highest_filled_state_percent": {"Te 5p": 76, "Cu 3d": 15, "Ag 4d": 8, "the rest": 1}, "shares_of_the_lowest_empty_state_percent": {"Te 5s": 27, "Te 5p": 13, "Cu 3d": 5, "Ag 4d": 1, "the rest": 55}}, "structure": {"cell": {"a": 18.035, "b": 4.354, "c": 8.986, "beta": 113.71}, "sites": [["Rb", "4i", 0.1312, 0, 0.041], ["Ag", "4i", 0.3047, 0, 0.5413], ["Ag", "4i", 0.4173, 0, 0.3874], ["Cu", "4i", 0.0857, 0, 0.4134], ["Te", "4i", 0.2011, 0, 0.7064], ["Te", "4i", 0.4737, 0, 0.7576]], "relaxed_in": "r²SCAN+rVV10", "starting_structure": "a calculated one, made by putting other elements into a structure from the Materials Project or the Crystallography Open Database and relaxing it with the learned potential PET-OMat"}, "ground_state": {"method": "r²SCAN+rVV10", "program": "our DFT code", "energy_above_hull_meV_per_atom": 18, "magnetic_order": "none"}, "notes_on_the_results": {"notes": ["The highest energy at which Rb 4p holds most of the states is −11.78 eV, with no empty range between that and the next filled states.", "The rest of the states lies in shells that aren't named, such as most elements' outer s, or in no orbital, as between the atoms. At the conduction-band bottom it is so large that the named shells are a poor description. Most metals' empty p shells aren't projected on, so their neighbours' counts and shares take in part of that weight."]}, "run_times": {"this_property": ["Our DFT code, r²SCAN+rVV10 single point with density of states (12 atoms, 196 k-points, 1,183-point k-mesh for the density of states): 2.7 min on 16 vCPUs (Intel Xeon)."]}}